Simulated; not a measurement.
{"formula": "Mg3CdSe4", "space_group": "P-43m", "property": "surface energy and band edges", "of": {"face": "(2 1 0)", "termination": "half a plane of Mg, with 2 Se at 0.68 Å beneath it as cut"}, "method": {"name": "r²SCAN+rVV10 on a slab, with HSE06 for the band edges that are marked so", "program": "dft", "known_error": "In our tests on ten faces, ionisation energies were on average 0.4 eV off in HSE06 and 0.8 in r²SCAN, and up to 1.1 and 1.7 too low (MgO), and seven faces' affinities 0.3 and 0.4 eV off on average, and up to 0.9 and 1.2; the surface energy is untested."}, "notes": ["The band edges are the crystal's own, and leave out the face's states in the gap.", "The cut leaves half of one plane on each side, and a face that ends in a whole plane can have very different values.", "The cut breaks 7.5 Mg–Se (2.57 Å) and 2.5 Cd–Se (2.64 Å) bonds per nm², for the two new faces together.", "The slab is bare and stoichiometric. A learned potential (PET-OMat) chose its cut and starting positions, from which r²SCAN+rVV10 relaxed it, with its middle held. A reconstruction may have been missed.", "The remaining notes are on the crystal's structure and ground state.", "The gap in r²SCAN+rVV10 is typically 20 to 30% too narrow, by our tests."], "caution": "Some of these results are doubtful; see the notes after them.", "structure": {"cell": {"a": 5.97}, "sites": [["Mg", "3c", 0, 0.5, 0.5], ["Cd", "1a", 0, 0, 0], ["Se", "4e", 0.2556, 0.2556, 0.2556]], "relaxed_in": "r²SCAN+rVV10", "starting_structure": "a calculated one, made by putting other elements into a structure from the Materials Project or the Crystallography Open Database and relaxing it with the learned potential PET-OMat", "slab": {"atoms": 96, "thickness_A": 16.0, "surface_cell": {"a": 11.94, "b": 13.35, "gamma": 90.0}}}, "values": {"surface_energy_J_per_m2": 0.8, "ionisation_energy_eV": 6.47, "electron_affinity_eV": 3.86, "ionisation_energy_hse06_eV": 6.76, "electron_affinity_hse06_eV": 3.73, "gap_at_face_eV": 2.15, "filled_surface_states_above_valence_top_eV": 0.45, "tensile_surface_stress_averaged_over_directions_N_per_m": 0.4, "outer_atoms_move_out_from_slab_middle_A": {"Mg": {"least": -0.92, "greatest": -0.77}}}, "ground_state": {"method": "r²SCAN+rVV10", "program": "dft", "energy_above_hull_meV_per_atom": 19, "magnetic_order": "none"}, "notes_on_the_results": {"notes": ["Relaxing forms new Mg–Se bonds of 2.62 Å in place of severed ones.", "It moves Mg atoms by up to 2.3 Å, so the values are of a face that has rearranged, and may no longer end as it was cut.", "Another cut of this face gives 0.81 J/m²."]}, "run_times": {"this_property": ["The learned potential PET-OMat, first guess at the structure, which DFT may not use (8 atoms): 9 s on 4 vCPUs (AMD EPYC).", "The learned potential PET-OMat, screening and relaxations of candidate slabs, 3 runs (at most 128 atoms): from 3.4 min (1 face) to 3.7 min (9 faces) on 16 vCPUs (AMD EPYC), summing to 11 min.", "r²SCAN+rVV10 single point, 11 runs (cell with vacuum): from 18 s (32 atoms, 16 k-points) to 3.3 min (48 atoms, 50 k-points) on 16 vCPUs (AMD EPYC), summing to 11 min.", "r²SCAN+rVV10 single point, 9 runs: from 9 s (8 atoms, 80 k-points) to 55 s (8 atoms, 1,250 k-points) on 4 vCPUs, summing to 3.5 min.", "r²SCAN+rVV10 relaxation in a fixed cell (24 atoms, 6 k-points, cell with vacuum, 5 steps): 71 s on 4 vCPUs (Intel Xeon 6975P-C).", "r²SCAN+rVV10 relaxation in a fixed cell, 7 runs (cell with vacuum): from 18 s (24 atoms, 9 k-points, 4 steps) to 5.7 min (96 atoms, 4 k-points, 14 steps) on 16 vCPUs (AMD EPYC), summing to 13 min.", "r²SCAN+rVV10 single point with band energies, 4 runs (cell with vacuum): from 38 s (32 atoms, 16 k-points, bands at 20 k-points) to 5.2 min (96 atoms, 4 k-points, bands at 12 k-points) on 16 vCPUs (AMD EPYC), summing to 12 min.", "r²SCAN+rVV10 single point with band energies, 2 runs (8 atoms, bands at 1 k-point): 7 s (32 k-points) and 10 s (54 k-points) on 4 vCPUs (AMD EPYC).", "HSE06 single point (8 atoms, 54 k-points): 16 s on 16 vCPUs (AMD EPYC).", "HSE06 single point, 2 runs (24 atoms, cell with vacuum): 5.3 min (9 k-points) and 8.6 min (6 k-points) on 16 vCPUs (AMD EPYC).", "HSE06 single point, 2 runs (64 atoms, 2 k-points, cell with vacuum): 12 to 45 min each on 32 vCPUs.", "Together these used 47 vCPU-hours.", "These runs were for 5 cuts of its faces together."]}}